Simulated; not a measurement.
{"formula": "BaBi2CoO2(PO4)2", "space_group": "P2_1/c", "property": "relaxed structure and formation energy", "method": {"name": "r²SCAN+U (U = 2.3 eV on Co)", "program": "dft", "known_error": "On oxides and halides with a U in our tests, it missed measured formation enthalpies by 0.03 eV per atom and volumes by 1% on average. Its competing phases and elements may have used any of our builds. Put on one zero, their energies agreed within 0.13 meV per atom in nine of ten, but about one magnetic run in fifty ended in another state."}, "notes": ["The values with spin–orbit coupling rest on a further run, with no atom moved and the spins started along c. All the others leave it out. In our tests on four compounds of Pb, formation energies lay 0.12 eV per atom below measured enthalpies on average without the coupling, and 0.03 below with it.", "The hull is built from a list of measured and predicted phases of these elements, in the same method. Most of those were relaxed by a learned potential and then loosely by DFT, which in a few left the potential's cell as it was.", "The energies of the metals with a U, and of O₂, F₂ and Cl₂, each have a shift that is fitted to measured formation enthalpies.", "A label such as Bi1 counts that element's sites, in the structure's order.", "Our list of phases has no other structure of this formula, so none was compared.", "In our tests on oxides, the gap in r²SCAN with a U missed measured ones by 0.5 eV on average, and was about as often too wide as too narrow.", "With spin–orbit coupling a gap in r²SCAN+U is usually too narrow, so it needn't be nearer the real one than the gap without.", "r²SCAN+U can choose the wrong magnetic order, or give one to a crystal that really has none."], "caution": "Some of these results are doubtful; see the notes after them.", "values": {"formation_energy_eV_per_atom": -2.3, "energy_above_hull_meV_per_atom": 0, "band_gap_eV": 3.38, "gap_is_direct": true, "least_direct_gap_eV": 3.38, "density_g_per_cm3": 6.3, "volume_Å3_per_atom": 13.78, "magnetic_order": "ferromagnetic", "kind_of_order_is_decided_in_this_method": false, "net_moment_μB_per_formula_unit": 3.0, "formation_energy_with_spin_orbit_eV_per_atom": -2.239, "band_gap_with_spin_orbit_eV": 2.86, "dimensions_of_bonding": 3, "is_polar": false, "nearest_neighbours_Å": {"P–O": 1.51, "Co–O": 2.08, "Bi–O": 2.23, "Ba–O": 2.68}, "neighbours": {"Ba": "10 O at 2.68 to 3.25 Å [1 more O at 3.59 Å]", "Bi1": "7 O (5 at 2.25 to 2.41 and 2 at 2.72 to 2.88 Å) [2 more O at 3.09 to 3.12 Å]", "Bi2": "5 O (4 at 2.23 to 2.26 and 1 at 2.77 Å) [2 more O at 3.11 to 3.12 Å]", "Co": "6 O at 2.08 to 2.16 Å [CoO₆ octahedron, angles 79 to 102°]", "P1 and P2": "4 O at 1.51 to 1.57 Å", "O1": "1 P at 1.51 Å and 2 Ba at 2.83 and 3.25 Å", "O2 and O3": "1 P at 1.55 to 1.57 Å, 1 Bi at 2.39 to 2.41 Å (P–O–Bi 108 to 112°) and 2 Ba at 2.74 to 2.84 Å", "O4": "1 P at 1.55 Å, 1 Co at 2.16 Å (P–O–Co 154°), 1 Ba at 2.68 Å and 1 Bi at 2.88 Å", "O5": "1 P at 1.56 Å, 1 Bi at 2.25 Å (P–O–Bi 137°) and 1 Ba at 2.93 Å", "O6": "1 P at 1.54 Å, 1 Co at 2.08 Å (P–O–Co 132°) and 1 Ba at 2.87 Å", "O7": "1 P at 1.55 Å, 1 Co at 2.15 Å (P–O–Co 143°), 1 Bi at 2.72 Å and 1 Ba at 3.10 Å", "O8 and O9": "1 Co at 2.09 to 2.12 Å and 3 Bi at 2.23 to 2.32 Å", "O10": "1 P at 1.53 Å, 1 Co at 2.08 Å (P–O–Co 168°) and 1 Bi at 2.77 Å"}, "shortest_distances_of_other_pairs_Å": {"Bi–Co": 3.35, "Ba–P": 3.4, "Ba–Co": 3.54, "Bi–Bi": 3.57}, "lowest_mixture_of_other_formulas": [{"formula": "BaBi6O4(PO4)4", "space_group": "P-1", "share_of_atoms": 0.646, "formation_energy_eV_per_atom": -2.188, "structure_is_from": "the Materials Project"}, {"formula": "Ba3(PO4)2", "space_group": "R-3m", "share_of_atoms": 0.135, "formation_energy_eV_per_atom": -3.242, "structure_is_from": "the Materials Project"}, {"formula": "BaCo2(PO4)2", "space_group": "R-3", "share_of_atoms": 0.135, "formation_energy_eV_per_atom": -2.464, "structure_is_from": "the Materials Project"}, {"formula": "CoO", "space_group": "P6_3mc", "share_of_atoms": 0.083, "formation_energy_eV_per_atom": -1.233, "structure_is_from": "the Materials Project"}], "energy_above_that_mixture_meV_per_atom": -12}, "structure": {"cell": {"a": 12.096, "b": 5.46, "c": 13.83, "beta": 105.07}, "sites": [["Ba", "4e", 0.1096, 0.1863, 0.3736], ["Bi", "4e", 0.2318, 0.7354, 0.1574], ["Bi", "4e", 0.4672, 0.2088, 0.3211], ["Co", "4e", 0.3592, 0.2448, 0.0725], ["P", "4e", 0.0774, 0.2282, 0.1164], ["P", "4e", 0.3422, 0.7314, 0.4216], ["O", "4e", 0.036, 0.7319, 0.9599], ["O", "4e", 0.0767, 0.5095, 0.6776], ["O", "4e", 0.1021, 0.0578, 0.6946], ["O", "4e", 0.1805, 0.2145, 0.0696], ["O", "4e", 0.2591, 0.684, 0.8212], ["O", "4e", 0.3166, 0.0371, 0.9423], ["O", "4e", 0.3185, 0.597, 0.0028], ["O", "4e", 0.3883, 0.0266, 0.7003], ["O", "4e", 0.3941, 0.5242, 0.6842], ["O", "4e", 0.4657, 0.7386, 0.9147]], "relaxed_in": "r²SCAN+U (U = 2.3 eV on Co)", "before_relaxation": {"source": "a calculated one from the Open Quantum Materials Database", "space_group": "P2_1/c", "cell": {"a": 12.009, "b": 5.444, "c": 13.773, "beta": 105.43}, "sites": [["Ba", "4e", 0.1124, 0.1822, 0.3707], ["Bi", "4e", 0.2296, 0.735, 0.153], ["Bi", "4e", 0.466, 0.2065, 0.3239], ["Co", "4e", 0.356, 0.2447, 0.0735], ["P", "4e", 0.0731, 0.2261, 0.1139], ["P", "4e", 0.3433, 0.7273, 0.4216], ["O", "4e", 0.0418, 0.7307, 0.9638], ["O", "4e", 0.0713, 0.5124, 0.676], ["O", "4e", 0.0999, 0.0589, 0.6932], ["O", "4e", 0.1781, 0.2076, 0.0672], ["O", "4e", 0.2599, 0.6775, 0.8215], ["O", "4e", 0.3171, 0.0463, 0.9383], ["O", "4e", 0.3189, 0.6068, 0.0061], ["O", "4e", 0.3847, 0.0303, 0.7009], ["O", "4e", 0.3943, 0.5252, 0.683], ["O", "4e", 0.4694, 0.7398, 0.9186]]}}, "notes_on_the_results": {"notes": ["DFT reaches this structure both by itself and after a learned potential has taken the relaxation's first steps. No distortion of lower symmetry was looked for, except any that an order of spins or orbitals brings, so the crystal may be unstable against one.", "The lowest orders that were compared lie within 1 meV per magnetic atom of each other, so in this method the crystal would order only below about 10 K, if at all, unless other pairs of spins couple more strongly.", "Through its 10 O, Ba shares a face with 1 Co, edges with 3 Ba, 2 Bi and 4 P, and corners with 3 Bi and 2 P. Through its 7 O, Bi1 shares edges with 2 Ba, 1 Bi, 2 Co and 1 P, and corners with 3 Ba, 2 Bi and 3 P. Through its 5 O, Bi2 shares edges with 3 Bi and 2 Co, and corners with 2 Bi (Bi–O–Bi 126 to 139°), 1 Co and 1 P. Through its 6 O, Co shares a face with 1 Ba, edges with 4 Bi, and corners with 1 Bi and 4 P. Through its 4 O, P1 shares edges with 3 Ba and 1 Bi, and corners with 1 Ba, 1 Bi and 1 Co. Through its 4 O, P2 shares an edge with 1 Ba, and corners with 1 Ba, 3 Bi and 3 Co.", "The formation energy is relative to bcc Ba, rhombohedral Bi, Co's fitted energy, black P (measured enthalpies usually start from red P or else from white P, which lies higher) and O₂'s fitted energy.", "The CoO in the mixture lies 4 meV per atom below its usual form, which is in space group Fm-3m (COD 1533087).", "The magnetic order is undecided, since the lowest states are too close to rank with confidence.", "The gap depends on the order: in r²SCAN+U and on the same k-points, another state, with opposed spins and no net moment, has a gap that is 0.08 eV wider.", "Occupations of the d shells' natural orbitals, out of 1 for each spin, with U = 2.3 eV on Co: Co, majority 1.00 × 3, 0.99 × 2 and minority 0.99 × 2, 0.11, 0.09, 0.04.", "The electrons with a U may settle in several states, and this is the lowest that a search found in this cell.", "The band gap is direct, at the zone-boundary point k = (0.5, 0, 0). Both edges of the gap belong to the minority spin. Here k is in the reciprocal axes of the conventional cell.", "Its band edges weren't searched for again with spin–orbit coupling, so its gap with that may be too wide."]}, "run_times": {"relaxation_and_ground_state": ["The learned potential PET-OMat, first guess at the structure, which DFT may not use (64 atoms): 19 s on 4 vCPUs (Intel Xeon).", "r²SCAN+U single point, 26 runs: from 12 s (64 atoms, 12 k-points, light settings) to 2.5 min (64 atoms, 48 k-points, spin-polarised) on 16 vCPUs (AMD EPYC), summing to 16 min.", "r²SCAN+U search for the lowest filling of the orbitals, 3 runs (64 atoms, 4 k-points, spin-polarised, light settings): 39 s to 6.2 min each on 16 vCPUs (AMD EPYC), summing to 11 min.", "r²SCAN+U relaxation, 2 runs (64 atoms, spin-polarised): 40 s (8 k-points, 7 steps) and 66 s (12 k-points, 8 steps) on 16 vCPUs (AMD EPYC).", "r²SCAN+U single point with band energies, 3 runs (64 atoms, spin-polarised): from 30 s (8 k-points, bands at 11 k-points) to 73 s (48 k-points, bands at 49 k-points) on 16 vCPUs (AMD EPYC), summing to 2.5 min.", "r²SCAN+U+SOC single point with band energies (64 atoms, 8 k-points, bands at 11 k-points): 83 s on 16 vCPUs (AMD EPYC).", "Together these used 8.9 vCPU-hours."]}}